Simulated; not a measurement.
{"material": "amorphous SiO₂/largely crystalline HfO₂ with an oxide layer of 50% Mg and 50% Po, at 10.9×10¹⁴ cations/cm²", "family": "thinner and thicker dipole layers between amorphous silica and largely crystalline hafnia", "design": {"dopant": "Mg", "codopant": "Po", "share": 50, "cations": 12}, "added_cations_1e14_per_cm2": {"Mg": 5.44, "Po": 5.44}, "method": "Learned potentials made this structure. NEP89 quenched the two films, and PET-MAD relaxed them, and then, with every mass set to 25 u, melted the middle of the stack at 5000 K, held it at 3200 K for 4.5 ps, cooled it to 1400 K in 9 ps and then to 100 K, and relaxed it. r²SCAN at 500 eV (PAW, Γ point, dipole correction) then relaxed it for up to 12 steps, towards 0.12 eV/Å. Atoms tagged 0 stayed where the potentials put them, and those tagged 2 moved as one body. The undoped stacks' and crystalline oxides' values were calculated beforehand in the DFT code, with the same PAW files. A threshold shift is the vacuum step of a blank, which is the same stack with a layer of HfO₂, less this stack's. The blank's layer has as many cations as this one. What HSE06 adds to the blank is taken from a blank with eight. No cell was tested for whether bonds still join the silica to the hafnia.", "check_against_measurements": "At this dose the method failed its check. With La, Al and Y, mean shifts from the blank were 0.37 V off, where predicting no shift gives 0.29, though the three came out in the measured order. From the stack with no layer, which wasn't the check's zero, they were 0.20 V off. The measured values were interpolated or scaled from other doses, and the other elements and quantities are unchecked at this one. Measured with Mg alone, in other stacks: −0.2 V (Ritzenthaler et al., ICICDT 2015) and −0.5 V (Sato et al., VLSI Symposium 2008), both at unknown doses. No measured shift was compared for Po.", "limits": "There is no silicon channel, gate metal or fixed charge, and the layer was put at the interface by hand. The potentials have no explicit long-range electrostatics. PET-MAD's energies favour large dipoles more than r²SCAN's do, so it probably exaggerates differences between layers. The slab's free faces can set its gap. The melt's height is fixed by an assumed volume for each oxide, which the added thickness mostly repeats.", "note": "This is one small glass. Its step scatters from glass to glass by 0.6 to 1.2 V, depending on the layer, so only the mean of many is a prediction. A state's shares are as the DFT code divides it among the atoms, and another division would give other shares.", "zero_of_the_shifts": "The blank only adds HfO₂ to HfO₂, which should shift nothing, yet its vacuum step lies 0.41 ± 0.05 V from that of the stack with no layer, for an unknown cause. So the zero of these shifts is unsure by about that much, and those from the blank were mostly more negative than the measured ones.", "threshold_shift_of_all_cells_V": {"mean": -0.661, "standard_error": 0.072, "cells": 127, "mean_from_the_stack_with_no_layer": -0.252}, "r2SCAN": {"vacuum_step_hafnia_less_silica_eV": -1.661, "slab_gap_eV": 2.572, "highest_filled_state_shares": {"O": 0.94, "Si": 0.04, "Hf": 0.0, "Mg": 0.01, "Po": 0.0}, "lowest_empty_state_shares": {"O": 0.48, "Si": 0.02, "Hf": 0.02, "Mg": 0.01, "Po": 0.47}, "threshold_shift_V": -0.143, "largest_force_left_eV_per_angstrom": 0.198, "dopants": {"Mg": {"effective_coordination_number": 4.15, "oxygen_bond_angstrom": 2.023, "share_of_its_oxygens_on_Si": 0.64, "share_of_its_oxygens_on_Hf": 0.27}, "Po": {"effective_coordination_number": 3.71, "oxygen_bond_angstrom": 2.082, "share_of_its_oxygens_on_Si": 0.43, "share_of_its_oxygens_on_Hf": 0.43}}, "Si_O_Si_bridges": 37, "oxygens_on_one_Si": 22, "O_O_bonds": 0}, "structure_from_the_learned_potentials": {"cell_angstrom": [10.5, 10.5, 30.0], "elements": "O O Si O O O O O O Si Si O Si Si Si O O O Si O O O Si O O O Si Si O O Si O O O Si O Si O O Si O O O O O Si O Si O Si Si O O Si Si Si O O O O O Si O O O O Si Si O O O O Hf Hf O Hf O O Hf O Hf O O Hf Hf O Hf O Hf O O O O O O Hf O O O O O Hf O Hf O O Hf Hf O O Hf O O O O O O O O O Hf O O O O Hf O O Hf Hf Hf O O Hf O Hf Hf O O O O O Hf O Mg Mg O Po O O Mg Mg O O O Po O Po O O Po O O O Mg O O O O O Mg O Po Po", "tags": "100001000111110101000100000111101001000111011101100111001001000100101010111212121111222121222211111122111121212122212122121122121111222222221122111111111111111111111111111111", "positions_angstrom": [[5.143, 4.096, 10.164], [2.27, 1.735, 8.4], [4.449, 5.534, 6.202], [8.019, 7.15, 5.21], [8.524, 3.012, 6.434], [4.342, 3.471, 18.789], [5.318, 6.712, 5.461], [0.569, 9.319, 8.65], [6.514, 10.289, 7.7], [2.822, 0.749, 9.62], [1.097, 7.23, 12.811], [5.963, 8.717, 9.884], [0.235, 0.793, 15.965], [1.13, 10.019, 11.963], [6.81, 8.898, 8.517], [6.571, 7.867, 17.298], [5.598, 1.404, 5.837], [8.34, 9.036, 9.118], [6.651, 0.181, 6.102], [6.735, 7.722, 7.407], [9.37, 0.597, 7.853], [1.342, 9.094, 19.458], [8.494, 4.187, 7.547], [1.124, 5.967, 8.325], [9.398, 8.479, 6.9], [2.342, 7.92, 7.178], [1.857, 1.486, 6.812], [5.922, 8.497, 14.226], [4.032, 1.381, 10.359], [1.394, 5.683, 12.35], [6.047, 1.357, 16.714], [7.057, 4.287, 8.247], [5.521, 6.452, 10.903], [2.818, 5.676, 6.108], [5.484, 4.293, 8.592], [1.794, 1.376, 15.631], [4.62, 2.615, 6.334], [8.17, 0.663, 5.665], [8.886, 5.684, 7.13], [6.217, 7.859, 11.236], [1.445, 8.402, 11.749], [7.203, 4.534, 11.702], [1.88, 10.378, 6.58], [4.73, 5.332, 16.653], [10.296, 1.182, 17.507], [0.171, 4.828, 9.189], [4.791, 5.529, 7.797], [1.153, 4.074, 11.893], [4.398, 1.067, 16.822], [1.972, 9.331, 7.813], [1.638, 6.504, 6.858], [6.465, 2.66, 17.571], [2.02, 10.445, 13.297], [5.644, 4.965, 11.472], [9.27, 1.555, 6.53], [6.573, 7.714, 5.788], [9.616, 5.826, 10.005], [0.367, 1.914, 6.253], [4.869, 4.063, 5.602], [5.554, 8.367, 12.617], [4.868, 2.918, 7.936], [9.285, 6.987, 6.248], [3.149, 9.836, 8.805], [2.269, 3.089, 12.471], [9.59, 3.572, 8.575], [6.321, 9.27, 5.315], [6.03, 0.884, 13.829], [9.541, 9.507, 8.156], [1.603, 0.401, 10.703], [3.066, 2.214, 6.015], [1.174, 4.122, 10.244], [0.346, 6.641, 5.857], [4.823, 2.333, 20.674], [9.89, 3.043, 18.526], [0.07, 0.782, 21.133], [3.218, 0.751, 23.253], [6.841, 0.128, 17.45], [8.468, 9.842, 22.774], [5.0, 7.535, 20.577], [6.717, 7.438, 24.788], [7.036, 0.183, 19.464], [1.386, 3.629, 18.992], [2.079, 4.923, 16.194], [8.129, 3.031, 20.916], [10.218, 5.998, 23.264], [3.214, 4.624, 24.738], [8.471, 3.334, 24.361], [6.476, 1.698, 15.201], [4.969, 8.585, 24.359], [2.719, 7.791, 16.752], [1.469, 7.114, 22.972], [4.966, 1.869, 22.968], [4.968, 7.117, 22.97], [3.216, 9.875, 24.721], [8.769, 9.429, 19.291], [8.315, 7.725, 20.657], [1.735, 6.346, 19.036], [8.29, 4.155, 19.075], [9.993, 3.873, 16.73], [10.177, 7.017, 21.172], [10.216, 7.437, 24.787], [3.218, 5.998, 23.265], [3.318, 8.646, 21.093], [1.426, 2.238, 20.753], [10.11, 3.723, 12.352], [10.122, 3.312, 20.681], [6.717, 6.001, 23.262], [4.691, 7.325, 17.238], [10.222, 2.184, 24.781], [5.434, 10.009, 14.551], [8.468, 8.588, 24.359], [8.518, 6.947, 18.837], [8.473, 4.593, 22.782], [1.472, 1.868, 22.962], [1.463, 9.84, 22.774], [3.12, 3.448, 21.034], [6.72, 9.88, 24.731], [6.564, 8.931, 20.463], [4.973, 9.841, 22.775], [10.223, 4.626, 24.739], [3.208, 10.084, 19.649], [3.218, 2.181, 24.788], [6.77, 6.489, 21.146], [6.741, 1.378, 21.199], [4.964, 4.59, 22.782], [4.967, 3.334, 24.363], [6.275, 3.76, 20.404], [6.718, 4.627, 24.733], [6.325, 4.419, 18.369], [3.019, 4.84, 19.575], [1.564, 7.542, 20.657], [3.19, 0.943, 21.214], [8.466, 7.117, 22.97], [10.22, 0.749, 23.255], [6.718, 2.187, 24.784], [1.468, 8.584, 24.359], [6.718, 0.752, 23.256], [3.22, 7.434, 24.79], [10.217, 9.878, 24.73], [8.469, 1.868, 22.968], [8.552, 1.632, 19.452], [0.599, 9.64, 15.909], [1.471, 3.333, 24.36], [1.468, 4.589, 22.779], [4.183, 2.715, 11.643], [10.471, 0.017, 19.29], [9.74, 1.298, 14.87], [8.897, 5.687, 11.908], [1.993, 7.456, 14.18], [4.754, 1.572, 13.139], [8.682, 8.897, 12.97], [2.857, 1.728, 13.802], [4.894, 6.064, 19.046], [1.96, 1.119, 19.047], [4.857, 7.628, 15.129], [2.928, 2.52, 17.042], [5.004, 0.74, 19.458], [8.494, 8.294, 17.316], [10.027, 7.355, 13.177], [7.495, 8.247, 14.474], [3.645, 5.143, 14.895], [4.717, 4.47, 12.65], [7.375, 0.58, 12.987], [7.354, 5.206, 16.708], [1.288, 6.47, 17.123], [7.81, 7.615, 11.575], [10.051, 10.236, 12.302], [9.894, 6.71, 16.43], [3.742, 3.107, 15.158], [3.239, 6.177, 21.122], [9.162, 1.336, 13.074], [4.394, 8.59, 18.83], [2.522, 9.192, 15.154], [8.949, 5.105, 15.61]]}, "structure_after_r2SCAN": {"cell_angstrom": [10.5, 10.5, 30.0], "elements": "O O Si O O O O O O Si Si O Si Si Si O O O Si O O O Si O O O Si Si O O Si O O O Si O Si O O Si O O O O O Si O Si O Si Si O O Si Si Si O O O O O Si O O O O Si Si O O O O Hf Hf O Hf O O Hf O Hf O O Hf Hf O Hf O Hf O O O O O O Hf O O O O O Hf O Hf O O Hf Hf O O Hf O O O O O O O O O Hf O O O O Hf O O Hf Hf Hf O O Hf O Hf Hf O O O O O Hf O Mg Mg O Po O O Mg Mg O O O Po O Po O O Po O O O Mg O O O O O Mg O Po Po", "tags": "100001000111110101000100000111101001000111011101100111001001000100101010111212121111222121222211111122111121212122212122121122121111222222221122111111111111111111111111111111", "positions_angstrom": [[5.166, 4.217, 10.172], [2.27, 1.735, 8.4], [4.449, 5.534, 6.202], [8.019, 7.15, 5.21], [8.524, 3.012, 6.434], [4.631, 3.793, 18.703], [5.318, 6.712, 5.461], [0.569, 9.319, 8.65], [6.514, 10.289, 7.7], [2.876, 0.774, 9.592], [1.119, 7.387, 12.776], [5.938, 8.728, 9.861], [0.491, 1.104, 15.903], [1.199, 10.182, 11.942], [6.81, 8.898, 8.517], [6.654, 8.356, 17.113], [5.598, 1.404, 5.837], [8.338, 9.041, 9.124], [6.651, 0.181, 6.102], [6.735, 7.722, 7.407], [9.37, 0.597, 7.853], [1.647, 9.521, 19.341], [8.494, 4.187, 7.547], [1.124, 5.967, 8.325], [9.398, 8.479, 6.9], [2.342, 7.92, 7.178], [1.857, 1.486, 6.812], [6.087, 8.722, 14.214], [4.091, 1.408, 10.324], [1.432, 5.826, 12.348], [6.338, 1.739, 16.622], [7.057, 4.287, 8.247], [5.413, 6.604, 11.148], [2.818, 5.676, 6.108], [5.484, 4.293, 8.592], [2.104, 1.548, 15.679], [4.62, 2.615, 6.334], [8.17, 0.663, 5.665], [8.886, 5.684, 7.13], [6.216, 7.988, 11.268], [1.491, 8.56, 11.725], [7.229, 4.718, 11.691], [1.88, 10.378, 6.58], [4.489, 5.631, 16.669], [10.578, 1.554, 17.434], [0.154, 4.85, 9.168], [4.791, 5.529, 7.797], [1.163, 4.196, 11.916], [4.707, 1.409, 16.777], [1.972, 9.331, 7.813], [1.638, 6.504, 6.858], [6.755, 3.077, 17.425], [2.117, 10.656, 13.244], [5.649, 5.066, 11.504], [9.27, 1.555, 6.53], [6.573, 7.714, 5.788], [9.582, 5.866, 9.93], [0.367, 1.914, 6.253], [4.869, 4.063, 5.602], [5.698, 8.723, 12.604], [4.868, 2.918, 7.936], [9.285, 6.987, 6.248], [3.149, 9.836, 8.805], [2.312, 3.226, 12.455], [9.59, 3.572, 8.575], [6.321, 9.27, 5.315], [6.203, 1.085, 13.804], [9.541, 9.507, 8.156], [1.635, 0.515, 10.654], [3.066, 2.214, 6.015], [1.139, 4.201, 10.272], [0.346, 6.641, 5.857], [5.104, 2.74, 20.565], [10.131, 3.456, 18.374], [0.39, 1.239, 20.941], [3.501, 1.217, 23.115], [7.195, 0.553, 17.367], [8.751, 10.309, 22.636], [5.279, 7.938, 20.47], [6.999, 7.904, 24.649], [7.345, 0.609, 19.386], [1.674, 3.996, 18.773], [1.893, 5.322, 15.768], [8.429, 3.486, 20.812], [10.5, 6.465, 23.126], [3.497, 5.091, 24.6], [8.754, 3.8, 24.222], [6.687, 2.029, 15.077], [5.252, 9.052, 24.22], [2.87, 8.145, 16.672], [1.752, 7.581, 22.834], [5.249, 2.336, 22.829], [5.251, 7.583, 22.831], [3.498, 10.341, 24.583], [9.045, 9.828, 19.184], [8.571, 8.143, 20.524], [1.99, 6.72, 18.89], [8.558, 4.595, 18.984], [9.969, 4.255, 16.582], [10.456, 7.456, 20.999], [10.499, 7.903, 24.649], [3.501, 6.464, 23.126], [3.602, 9.069, 21.015], [1.717, 2.692, 20.596], [10.129, 3.848, 12.411], [10.429, 3.774, 20.53], [7.0, 6.467, 23.123], [4.827, 7.623, 17.118], [10.504, 2.651, 24.642], [5.696, 10.238, 14.643], [8.751, 9.055, 24.221], [8.564, 7.366, 18.702], [8.756, 5.059, 22.643], [1.755, 2.335, 22.824], [1.746, 10.307, 22.636], [3.39, 3.908, 20.885], [7.003, 10.347, 24.592], [6.82, 9.348, 20.345], [5.256, 10.308, 22.637], [10.505, 5.093, 24.6], [3.527, 10.464, 19.549], [3.501, 2.647, 24.649], [7.035, 6.907, 21.028], [7.04, 1.816, 21.078], [5.246, 5.057, 22.643], [5.25, 3.8, 24.224], [6.554, 4.173, 20.331], [7.001, 5.094, 24.594], [6.608, 4.804, 18.311], [3.337, 5.27, 19.412], [1.85, 7.948, 20.51], [3.46, 1.394, 21.072], [8.749, 7.584, 22.832], [10.503, 1.216, 23.116], [7.001, 2.654, 24.645], [1.751, 9.051, 24.22], [7.001, 1.218, 23.117], [3.503, 7.901, 24.652], [10.5, 10.345, 24.591], [8.752, 2.335, 22.829], [8.828, 2.082, 19.339], [0.738, 9.93, 15.854], [1.753, 3.8, 24.222], [1.751, 5.056, 22.641], [4.239, 2.774, 11.585], [10.733, 0.388, 19.164], [10.048, 1.669, 14.794], [8.922, 5.836, 11.825], [1.992, 7.718, 14.14], [4.872, 1.668, 13.119], [8.726, 9.123, 12.864], [2.995, 1.981, 13.83], [5.204, 6.424, 18.941], [2.389, 1.541, 18.826], [4.999, 7.812, 15.022], [3.221, 2.785, 17.067], [5.317, 1.121, 19.375], [8.571, 8.706, 17.187], [10.034, 7.484, 13.087], [7.655, 8.381, 14.414], [3.62, 5.395, 14.772], [4.759, 4.483, 12.658], [7.554, 0.743, 12.973], [7.382, 5.7, 16.584], [1.416, 6.815, 16.966], [7.815, 7.706, 11.542], [10.139, 10.42, 12.312], [9.972, 7.123, 16.375], [3.82, 3.421, 15.072], [3.519, 6.603, 20.961], [9.338, 1.624, 13.03], [4.6, 8.922, 18.721], [2.605, 9.446, 15.041], [9.012, 5.576, 15.503]]}, "run_times": ["melt and quench of 2 cells with the learned potential PET-MAD, 64 runs (174 atoms): 2,159 to 5,844 s each on 4 vCPUs (AMD EPYC, Intel Xeon).", "r²SCAN relaxation, 128 runs (174 atoms): 508 to 2,954 s each on 16 vCPUs (AMD EPYC, Intel Xeon).", "HSE06 single point, 4 runs (174 atoms): 959 to 1,443 s each on 16 vCPUs (AMD EPYC)."]}